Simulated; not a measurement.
{"material": "amorphous La₃₉Si₃₆Al₂₅ oxide", "family": "silicate glasses and oxynitrides", "design": {"base": "Si", "second": "Al", "second_percent": 25, "third": "La", "third_percent": 39, "fourth": null, "fourth_percent": 0, "nitrogen": 0}, "nominal_atomic_percent": {"Al": 9.33, "La": 14.55, "O": 62.69, "Si": 13.43}, "method": "One cell of this glass, which learned potentials quenched from the melt and DFT then relaxed. One cell's values scatter about the glass's. Springs kept the hot anions from pairing. So fast a quench leaves more disorder than a real glass has, and the composition may really crystallise or unmix. VASP then calculated the cells in r²SCAN+rVV10 at one k-point, without spin. A learned potential proposes how the ions follow a strain or a field, and directions in which it slides are pinned. That can leave one cell's modulus a fifth too high. The moduli are Voigt's averages, an upper bound. Neighbours are counted within 1.32 times the cation's usual distance to its three nearest anions, and their means are over the cations. The mean bond length averages each kind of bond's median. The formation energy is from the elements' crystals and molecules, with no correction. The electrons' responses are plain r²SCAN's. The spectrum is of independent electrons on a finer mesh, with the empty bands raised by HSE06's shift. Tauc's line is fitted where α is 30,000 to 200,000 per cm, and no gap is given where it ends well below the cells' lowest transitions. The index is at 633 nm, from ε∞ in a finite field, with that spectrum's dispersion.", "check_against_measurements": {"summary": "Against measurements on dense films and bulk glasses of oxides and oxynitrides, this method's mean error, and its root-mean-square error in a change, were: density 1% low and 5% (45 cases); Young's modulus 18% low and 21% (29 cases); index 1% high and 3% (34 cases); dielectric constant κ 3% low and 37% (76 cases); Tauc gap 13% low and 23% (31 cases, and 1 with no value). Over amorphous materials of all sorts, they were 1% high and 2% for 50 bond lengths, and 1% high and 13% for 53 coordination numbers. No formation energy or thermal conductivity was compared.", "properties": {"density": {"bar": "met", "least_change_taken_as_resolved": "12%"}, "Young's modulus": {"bar": "missed, with an error in a change of 21% (23% among films), against a bar of 11% and 64% for predicting no change", "least_change_taken_as_resolved": "26%"}, "refractive index": {"bar": "missed, with an error in a change of 4.1% among films, against a bar of 3.5% and 19% for predicting no change", "least_change_taken_as_resolved": "7%"}, "dielectric constant κ": {"bar": "missed, with an error in a change of 37% (45% among films), against a bar of 15% and 90% for predicting no change", "least_change_taken_as_resolved": "57%"}, "Tauc gap": {"bar": "missed, with an error in a change of 23%, against a bar of 9% and 39% for predicting no change", "least_change_taken_as_resolved": "26%"}, "mean bond length": {"bar": "missed, with an error in a change of 2.7% among films, against a bar of 2% and 22% for predicting no change", "least_change_taken_as_resolved": "4%"}, "mean coordination number": {"bar": "missed, with an error in a change of 13% (15% among films), against a bar of 10% and 69% for predicting no change", "least_change_taken_as_resolved": "17%"}}}, "atoms_in_the_cell": {"Al": 9, "La": 15, "O": 64, "Si": 14}, "density_g_per_cm3": 4.356, "youngs_modulus_gpa": 75.338, "mean_coordination": 5.237, "mean_bond_length_angstrom": 2.13, "formation_energy_ev_per_atom": -3.396, "static_dielectric_constant": 11.885, "refractive_index": 1.776, "tauc_gap_ev": 6.282, "bulk_modulus_gpa": 78.216, "shear_modulus_gpa": 28.122, "electronic_dielectric_constant": 3.098, "hse06_gap_between_levels_at_gamma_ev": 5.574, "failures": [], "structure_from_the_learned_potential": {"cubic_cell_side_angstrom": 11.256, "positions_angstrom": {"Al": [[6.44, 0.964, 2.247], [8.867, 5.695, 8.92], [10.772, 3.044, 9.023], [7.226, 9.55, 3.253], [2.184, 8.022, 10.61], [9.172, 0.534, 4.145], [6.279, 5.595, 11.019], [6.937, 8.459, 0.582], [3.245, 6.269, 4.9]], "La": [[8.375, 3.631, 6.424], [6.139, 6.744, 7.734], [10.535, 5.37, 1.091], [10.461, 9.569, 1.44], [4.493, 3.707, 6.27], [0.957, 10.465, 8.815], [0.871, 3.391, 4.318], [3.661, 3.452, 1.132], [5.939, 10.798, 6.013], [6.687, 5.914, 3.325], [1.221, 10.426, 4.829], [4.728, 10.631, 10.426], [1.066, 6.032, 7.212], [9.337, 8.475, 6.144], [4.131, 9.076, 2.64]], "O": [[1.49, 1.604, 1.317], [10.987, 2.799, 10.79], [2.229, 6.589, 9.584], [6.266, 8.162, 3.662], [6.46, 4.657, 6.933], [8.024, 9.34, 1.697], [10.369, 7.447, 1.588], [7.008, 9.106, 10.15], [5.322, 9.051, 0.789], [2.778, 7.502, 6.097], [5.655, 0.136, 8.394], [1.48, 10.161, 2.329], [1.81, 5.071, 1.521], [3.561, 11.121, 1.154], [11.181, 7.222, 5.307], [4.812, 6.167, 10.17], [2.755, 6.957, 3.367], [1.872, 1.667, 9.927], [10.094, 2.414, 3.522], [6.771, 1.209, 0.563], [2.238, 4.961, 5.53], [7.741, 3.768, 4.157], [7.638, 9.287, 7.57], [0.738, 1.365, 5.735], [4.581, 1.913, 10.751], [10.475, 10.745, 3.627], [6.954, 6.721, 0.929], [10.954, 5.255, 3.382], [4.346, 5.6, 1.787], [4.908, 5.789, 4.934], [10.568, 4.759, 5.813], [3.33, 2.472, 7.845], [5.955, 10.771, 3.068], [1.054, 3.756, 8.493], [7.079, 1.624, 6.955], [7.317, 5.729, 9.64], [10.688, 1.542, 8.096], [6.893, 2.393, 9.462], [2.302, 9.899, 7.032], [0.463, 8.498, 10.567], [8.073, 10.307, 4.627], [8.145, 0.124, 9.065], [8.795, 6.527, 4.545], [10.09, 6.49, 9.927], [6.041, 3.895, 0.265], [9.349, 1.296, 5.757], [7.967, 1.429, 3.031], [3.082, 4.111, 10.017], [8.602, 6.615, 7.461], [2.697, 7.585, 0.945], [2.752, 0.762, 3.45], [9.497, 4.105, 8.612], [5.059, 2.0, 2.584], [4.868, 8.833, 7.16], [10.8, 10.556, 6.725], [4.697, 1.435, 5.189], [3.806, 5.483, 7.853], [2.813, 9.465, 9.887], [8.698, 3.979, 1.759], [3.755, 9.709, 4.979], [9.497, 9.206, 9.607], [0.09, 0.074, 10.98], [3.251, 3.227, 3.78], [11.208, 8.085, 8.053]], "Si": [[10.319, 5.97, 4.677], [8.024, 9.751, 9.071], [6.952, 1.108, 8.466], [3.456, 8.945, 6.405], [4.006, 1.806, 3.811], [2.85, 6.264, 1.89], [3.514, 5.604, 9.419], [2.405, 2.96, 9.003], [2.257, 0.251, 1.943], [0.687, 1.537, 11.107], [8.664, 3.019, 3.032], [10.578, 7.971, 9.533], [10.67, 0.93, 6.592], [6.119, 2.379, 10.889]]}}, "structure_relaxed_by_dft": {"cubic_cell_side_angstrom": 11.258, "positions_angstrom": {"Al": [[6.431, 0.952, 2.241], [8.866, 5.695, 8.93], [10.77, 3.048, 9.027], [7.226, 9.557, 3.257], [2.18, 8.038, 10.616], [9.184, 0.549, 4.14], [6.276, 5.596, 11.039], [6.939, 8.463, 0.581], [3.246, 6.26, 4.898]], "La": [[8.388, 3.635, 6.423], [6.147, 6.762, 7.767], [10.549, 5.388, 1.084], [10.457, 9.597, 1.438], [4.512, 3.711, 6.286], [0.941, 10.455, 8.819], [0.873, 3.389, 4.322], [3.661, 3.444, 1.12], [5.94, 10.815, 6.009], [6.685, 5.916, 3.34], [1.222, 10.43, 4.829], [4.725, 10.641, 10.43], [1.075, 6.034, 7.222], [9.346, 8.49, 6.14], [4.119, 9.076, 2.638]], "O": [[1.49, 1.614, 1.33], [10.99, 2.805, 10.793], [2.226, 6.602, 9.588], [6.265, 8.167, 3.665], [6.481, 4.677, 6.929], [8.017, 9.365, 1.692], [10.361, 7.466, 1.572], [7.007, 9.084, 10.143], [5.326, 9.058, 0.792], [2.786, 7.488, 6.099], [5.658, 0.14, 8.398], [1.477, 10.163, 2.336], [1.809, 5.068, 1.51], [3.566, 11.135, 1.16], [11.193, 7.229, 5.311], [4.818, 6.179, 10.181], [2.762, 6.95, 3.365], [1.883, 1.679, 9.942], [10.097, 2.352, 3.513], [6.778, 1.198, 0.558], [2.246, 4.951, 5.537], [7.771, 3.77, 4.143], [7.635, 9.292, 7.558], [0.723, 1.361, 5.715], [4.591, 1.921, 10.746], [10.461, 10.704, 3.65], [6.95, 6.729, 0.944], [10.947, 5.241, 3.383], [4.351, 5.59, 1.777], [4.911, 5.774, 4.915], [10.574, 4.761, 5.822], [3.327, 2.481, 7.836], [5.944, 10.771, 3.085], [1.05, 3.77, 8.507], [7.08, 1.632, 6.952], [7.323, 5.736, 9.665], [10.702, 1.547, 8.097], [6.905, 2.4, 9.463], [2.293, 9.888, 7.033], [0.458, 8.507, 10.573], [8.063, 10.313, 4.638], [8.14, 0.118, 9.073], [8.804, 6.537, 4.555], [10.099, 6.479, 9.938], [6.05, 3.896, 0.277], [9.343, 1.299, 5.762], [7.954, 1.423, 3.028], [3.087, 4.12, 10.019], [8.608, 6.641, 7.485], [2.705, 7.588, 0.942], [2.751, 0.76, 3.461], [9.496, 4.109, 8.602], [5.058, 1.997, 2.579], [4.872, 8.831, 7.156], [10.795, 10.551, 6.728], [4.693, 1.449, 5.193], [3.815, 5.491, 7.858], [2.807, 9.483, 9.891], [8.738, 3.95, 1.732], [3.742, 9.705, 4.971], [9.495, 9.197, 9.598], [0.096, 0.075, 10.993], [3.238, 3.233, 3.764], [11.217, 8.073, 8.057]], "Si": [[10.329, 5.973, 4.683], [8.02, 9.746, 9.066], [6.955, 1.114, 8.467], [3.454, 8.938, 6.404], [4.002, 1.814, 3.809], [2.855, 6.261, 1.883], [3.517, 5.617, 9.428], [2.406, 2.967, 9.005], [2.258, 0.254, 1.949], [0.691, 1.544, 11.116], [8.678, 3.0, 3.015], [10.581, 7.964, 9.538], [10.666, 0.926, 6.595], [6.134, 2.383, 10.894]]}}, "run_times": ["melt and quench on the learned potential PET-MAD-S 1.6 (with VASP's single points, to correct its pressure), 6 runs (99 to 102 atoms): 5,233 to 5,837 s each on 4 vCPUs (AMD EPYC).", "r²SCAN+rVV10 relaxation in VASP, 6 runs (99 to 102 atoms): 465 to 1,123 s each on 16 vCPUs (AMD EPYC).", "r²SCAN response to a field in VASP, 4 runs (99 to 102 atoms): 1,691 to 3,427 s each on 16 vCPUs (AMD EPYC).", "r²SCAN+rVV10 force constants in VASP, 4 runs (99 to 102 atoms): 797 to 1,221 s each on 16 vCPUs (AMD EPYC).", "r²SCAN+rVV10 elastic constants in VASP, 6 runs (99 to 102 atoms): 1,024 to 1,577 s each on 16 vCPUs (AMD EPYC).", "HSE06 levels in VASP, 4 runs (99 to 102 atoms): 197 to 473 s each on 16 vCPUs (AMD EPYC, Intel Xeon).", "r²SCAN optical spectrum in VASP, 4 runs (99 to 102 atoms): 640 to 1,226 s each on 16 vCPUs (AMD EPYC, Intel Xeon).", "r²SCAN response to a field in VASP (again, by damped steps, as the Born charges had missed their sum rule) (102 atoms): 1,963 s on 16 vCPUs (AMD EPYC)."]}